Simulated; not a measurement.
{"formula": "ScNbO4", "space_group": "Pnc2", "property": "point defect", "of": {"defect": "Sc on Nb's site"}, "method": {"name": "HSE06 supercell at one k-point, with the atoms held where r²SCAN left them after a search in PBEsol, and corrected for its size", "program": "VASP 6.6.1, with our DFT code for the band gap and the permittivities, and pydefect 0.10.1 for the correction"}, "notes": ["Charges from +2 to −2 were calculated, in a supercell of 96 atoms whose images lie 11.2 Å apart. There, at one mean-value k-point, away from Γ, VASP relaxed 19 defect structures with PBEsol, and then, with r²SCAN, the best at each charge that the defect held. A relaxation stops, often at its first step in the second functional, once it is predicted to gain under 4 meV more in the first or 8 meV in the second, and that gain is counted. One that runs out of steps may have up to 50 meV left. The size correction (after Kumagai and Oba) uses a static permittivity of 18 to 29 by axis.", "VASP then ran HSE06 on four of the defect's structures and on the perfect cell, with the atoms held. Those are the states that were stable in r²SCAN or might become so, with any other spin that lay lowest in PBEsol but that neither of the two could hold, and the hybrid hasn't tested any other charge. The valence-band top is the perfect cell's highest level, moved by r²SCAN's step from its k-point to the true top, and the gap of 4.9 eV is HSE06's by our DFT code.", "Where Sc has a partly filled d or f shell, its levels are less sure, since its structures and spins come from semilocal functionals, and a hybrid too can misplace such a shell.", "This Sc has no valence electron left to give once the defect's charge is −2, so at 0 the further holes are on the host's atoms. Only the nearest neighbours are listed, so longer bonds may be left out.", "The remaining notes are on the crystal's structure and ground state.", "In a wide-gap oxide of Ti, V, Nb, Ta, Mo or W, the gap in r²SCAN is typically 0 to 15% below the measured edge of absorption, by our tests."], "caution": "Some of these results are doubtful; see the notes after them.", "structure": {"cell": {"a": 5.104, "b": 4.813, "c": 5.705}, "sites": [["Sc", "2a", 0, 0, 0], ["Nb", "2b", 0.5, 0, 0.3667], ["O", "4c", 0.189, 0.2115, 0.2853], ["O", "4c", 0.337, 0.7397, 0.5658]], "relaxed_in": "r²SCAN", "starting_structure": "a calculated one from the Alexandria database"}, "values": {"host_band_gap_eV": 4.92, "stable_charges": [1, 0, -1, -2], "transition_levels": [{"charges": "+1/0", "above_valence_band_eV": 0.88, "below_conduction_band_eV": 4.04}, {"charges": "0/-1", "above_valence_band_eV": 1.16, "below_conduction_band_eV": 3.75}, {"charges": "-1/-2", "above_valence_band_eV": 1.36, "below_conduction_band_eV": 3.56}]}, "ground_state": {"method": "r²SCAN", "program": "our DFT code", "energy_above_hull_meV_per_atom": 14, "magnetic_order": "none"}, "notes_on_the_results": {"notes": ["As the Fermi level rises through the gap, the defect's charge goes from +1 to 0, then −1, then −2. (+1/0) lies 0.88 eV above the valence-band top and 4.04 eV below the conduction-band bottom. (0/−1) lies 1.16 eV above the valence-band top and 3.75 eV below the conduction-band bottom. (−1/−2) lies 1.36 eV above the valence-band top and 3.56 eV below the conduction-band bottom.", "Counting from the valence-band top, the study from r²SCAN's energies, in the same gap, has (+1/−1) at 0.99 eV; (−1/−2) at 1.35 eV.", "At a charge of −2, it has 6 O at 2.03 to 2.23 Å, where Nb had 6 O at 1.88 to 2.23 Å. At a charge of −1, with one unpaired electron and 76% of the atoms' spin on one O, it has 6 O at 2.00 to 2.22 Å, where Nb had 6 O at 1.88 to 2.23 Å. At a charge of 0, it has 6 O at 1.96 to 2.30 Å, where Nb had 6 O at 1.88 to 2.23 Å, and lies 0.3 Å off the site, and one O atom has moved 1.0 Å off its site, and two O have formed a bond of 1.50 Å. At a charge of +1, with one unpaired electron and 84% of the atoms' spin on two O, it has 6 O at 1.95 to 2.27 Å, where Nb had 6 O at 1.88 to 2.23 Å, and lies 0.3 Å off the site, and one O atom has moved 1.3 Å off its site, and two O have formed a bond of 1.46 Å.", "At a charge of 0, HSE06 leaves a force of 0.8 eV/Å, net of any in the perfect cell, on an atom, so that state might gain up to some tenths of an eV by relaxing.", "The charge −1 is stable by only 0.10 eV, which is within this method's error, so it may not be stable at all. In such a compound of Nb, HSE06's gap may be too wide as well as too narrow, and the levels' depths err with it.", "The remaining notes are on the crystal's structure and ground state.", "The crystal lies 14 meV per atom above another structure of this formula, one from the Materials Project in space group P2/c."], "on_the_method": {"known_error": "This sort of defect wasn't checked systematically, but donors' levels deeper than 0.1 eV were 0.3 eV from measured ones on average, and anion vacancies' 0.5 eV."}}, "run_times": {"this_property": ["Our DFT code, r²SCAN single point (12 atoms, 72 k-points): 8 s on 4 vCPUs (AMD EPYC).", "Our DFT code, HSE06 single point with band energies (12 atoms, 36 k-points, bands at 2 k-points): 35 s on 16 vCPUs (AMD EPYC).", "Our DFT code, r²SCAN single point with band energies (12 atoms, 128 k-points, bands at 4 k-points): 10 s on 4 vCPUs (AMD EPYC).", "Our DFT code, r²SCAN DFPT Γ-point phonons, permittivity and Born charges with their ground state (12 atoms, 72 k-points, further k-points of its own for the field's response): 21 s on 16 vCPUs (AMD EPYC).", "pydefect, finite-size charge corrections, 23 runs: 2 to 4 s each on 4 vCPUs, summing to 57 s.", "Its runs, timed or not, include those on the perfect crystal, and the semilocal search for the defect's structures."]}}